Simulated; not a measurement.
{"formula": "K2PbO3", "space_group": "Cmc2_1", "property": "relaxed structure and formation energy", "method": {"name": "r²SCAN", "program": "dft", "known_error": "On oxides and halides in our tests, it missed measured formation enthalpies by 0.07 eV per atom and volumes by 1% on average. Its competing phases and elements may have used any of our builds. Put on one zero, their energies agreed within 0.13 meV per atom in nine of ten, but about one magnetic run in fifty ended in another state."}, "notes": ["A learned potential took the relaxation's first steps, and DFT finished it. No distortion of lower symmetry was looked for, except any that an order of spins or orbitals brings, so the crystal may be unstable against one.", "The values with spin–orbit coupling rest on a further run, with no atom moved. All the others leave it out. In our tests on four compounds of Pb, formation energies lay 0.12 eV per atom below measured enthalpies on average without the coupling, and 0.03 below with it.", "The hull is built from a list of measured and predicted phases of these elements, in the same method. Most of those were relaxed by a learned potential and then loosely by DFT, which in a few left the potential's cell as it was.", "Without spin–orbit coupling, which lowers free atoms of Tl, Pb, Bi and Po, the cohesive energy is too high.", "A label such as O1 counts that element's sites, in the structure's order.", "The formation energy is relative to bcc K, fcc Pb and O₂ molecules.", "A real form can lie above another if it is made at high pressure or temperature. DFT can also misrank two forms, as r²SCAN puts rutile above anatase, and hcp Co above bcc.", "The gap in r²SCAN is typically 20 to 30% too narrow, by our tests."], "structure": {"cell": {"a": 10.632, "b": 6.966, "c": 6.007}, "sites": [["K", "8b", 0.1627, 0.1381, 0], ["Pb", "4a", 0, 0.4007, 0.4679], ["O", "4a", 0, 0.1251, 0.3581], ["O", "8b", 0.1332, 0.4656, 0.733]], "relaxed_in": "r²SCAN", "before_relaxation": {"source": "a calculated one from the Materials Project", "space_group": "Cmc2_1", "cell": {"a": 10.648, "b": 6.966, "c": 6.018}, "sites": [["K", "8b", 0.163, 0.1404, 0], ["Pb", "4a", 0, 0.3997, 0.4664], ["O", "4a", 0, 0.1229, 0.3593], ["O", "8b", 0.1334, 0.4679, 0.7304]]}}, "values": {"formation_energy_eV_per_atom": -1.373, "energy_above_hull_meV_per_atom": 29, "cohesive_energy_eV_per_atom": 3.55, "band_gap_eV": 1.83, "gap_is_direct": true, "least_direct_gap_eV": 1.83, "density_g_per_cm3": 4.98, "volume_Å3_per_atom": 18.53, "magnetic_order": "none", "formation_energy_with_spin_orbit_eV_per_atom": -1.339, "band_gap_with_spin_orbit_eV": 1.85, "least_direct_gap_with_spin_orbit_eV": 1.85, "dimensions_of_bonding": 3, "is_polar": true, "nearest_neighbours_Å": {"Pb–O": 2.03, "K–O": 2.66}, "neighbours": {"K": "6 O at 2.66 to 3.11 Å", "Pb": "5 O (1 at 2.03, 2 at 2.18 and 2 at 2.21 Å) [PbO₅ square pyramid]", "O1": "1 Pb at 2.03 Å and 4 K (2 at 2.66 and 2 at 2.76 Å)", "O2": "2 Pb at 2.18 and 2.21 Å (98° apart) and 4 K at 2.68 to 3.11 Å"}, "shortest_distances_of_other_pairs_Å": {"Pb–Pb": 3.31, "K–K": 3.46, "K–Pb": 3.6}, "lowest_mixture_of_other_formulas": [{"formula": "K4PbO4", "space_group": "P-1", "share_of_atoms": 0.6, "formation_energy_eV_per_atom": -1.406, "structure_is_from": "the Materials Project"}, {"formula": "K2Pb3O7", "space_group": "Pnma", "share_of_atoms": 0.4, "formation_energy_eV_per_atom": -1.245, "structure_is_by_analogy": true}], "energy_above_that_mixture_meV_per_atom": -31}, "measured": ["Measured on K2PbO3 (P63/mcm): volume 15.87 Å³/atom (diffraction)."], "notes_on_the_results": {"notes": ["Through its 5 O, Pb shares edges with 2 Pb. That count leaves out K.", "The crystal lies 29 meV per atom above another structure of this formula, a measured one (COD 1527292) in space group P6_3/mcm. That structure has a formation energy of −1.402 eV per atom and 16.2 Å³ per atom, and is listed with 24 atoms in its primitive cell. On its own mesh of k-points, that structure's gap is 1.7 eV in r²SCAN.", "The relaxed crystal is itself among the listed phases, one from the Materials Project, and the Materials Project or the COD lists a sample in its space group.", "No moments survive from a start with parallel spins.", "The band gap is direct, at Γ."]}, "run_times": {"relaxation_and_ground_state": ["r²SCAN single point, 3 runs (12 atoms): from 11 s (36 k-points) to 21 s (180 k-points) on 4 vCPUs (AMD EPYC), summing to 50 s.", "r²SCAN relaxation (12 atoms, 48 k-points, 5 steps): 19 s on 4 vCPUs (AMD EPYC).", "r²SCAN single point with band energies, 2 runs (12 atoms, 48 k-points): 12 s (bands at 4 k-points) and 21 s (bands at 70 k-points) on 4 vCPUs (AMD EPYC).", "r²SCAN+SOC single point with band energies (12 atoms, 36 k-points, bands at 11 k-points): 16 s on 16 vCPUs (AMD EPYC).", "Together these used 11 vCPU-minutes."]}}